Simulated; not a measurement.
{"formula": "WNi2Rh", "space_group": "Pmmn", "property": "orbital make-up of the electronic states", "method": {"name": "r²SCAN, with Löwdin's projections of the states", "program": "our DFT code", "known_error": "In our tests on 61 crystals, our DFT code and VASP agreed within 0.05 eV on a centre and 1 point on a share nine times in ten, but another choice of orbitals often changes a share by 10 to 60% of itself, and typically moves a centre by 0.1 eV, or by 0.3 for an early metal's d and 0.7 for a metal's p."}, "notes": ["Our DFT code projects the states on free atoms' orbitals, made orthogonal by Löwdin's method, and our own script averages over energy, so counts and shares are approximate.", "A shell's centre is the mean energy of the middle 80% of its filled states, over all its element's atoms, and its marks are the means around their 10% and 90% points. Its count includes its share of the bonds, so a formally empty shell has one too.", "Energies are from the Fermi level, and states are counted down to −12 eV, or −17 for W 5d. A shell may have gaps between its marks, so its centre is a mean and needn't be a level. Weight in a distant band can pull a mark far out, and the centre too.", "Densities of states are of both spins, and are converged to about 5%, except beside narrow peaks and in dips. Those at the Fermi level are averaged over about 0.1 eV, so beside a steep edge they take in its tail.", "The rest of the states lies in shells that aren't named, such as most elements' outer s, or in no orbital, as between the atoms. Most metals' empty p shells aren't projected on, so their neighbours' counts and shares take in part of that weight.", "These states are calculated without spin–orbit coupling, which would split W 5d."], "caution": "The crystal's structure or ground state is in some doubt; see the notes after the results.", "values": {"filled_shells": {"W 5d": {"electrons_per_atom": 4.9, "centre_eV": -3.56, "lower_mark_eV": -5.9, "upper_mark_eV": -1.0}, "Ni 3d": {"electrons_per_atom": 8.8, "centre_eV": -2.27, "lower_mark_eV": -4.3, "upper_mark_eV": -0.8}, "Rh 4d": {"electrons_per_atom": 8.3, "centre_eV": -3.65, "lower_mark_eV": -5.8, "upper_mark_eV": -1.0}}, "states_at_the_fermi_level_per_eV_per_atom": 0.9, "mean_states_per_eV_per_atom_in_ranges_from_the_fermi_level": {"−1.5 to 0 eV": 1.15, "−0.3 to 0 eV": 0.79, "0 to 0.3 eV": 0.8, "0 to 1.5 eV": 0.71}, "shares_at_the_fermi_level_percent": {"Ni 3d": 41, "W 5d": 28, "Rh 4d": 20, "the rest": 12}, "states_at_the_fermi_level_per_eV_per_atom_of_its_element": {"W 5d": 1.01, "Ni 3d": 0.74, "Rh 4d": 0.7}}, "structure": {"origin_choice": 2, "cell": {"a": 4.258, "b": 5.172, "c": 4.531}, "sites": [["W", "2a", 0.25, 0.25, 0.1651], ["Ni", "4e", 0.25, 0.5004, 0.6543], ["Rh", "2b", 0.25, 0.75, 0.1637]], "relaxed_in": "r²SCAN", "starting_structure": "a calculated one from the Alexandria database"}, "ground_state": {"method": "r²SCAN", "program": "our DFT code", "energy_above_hull_meV_per_atom": 41, "magnetic_order": "none"}, "notes_on_the_results": {"notes": ["Within 1.5 eV of the Fermi level the density of states, per eV and atom and averaged over about 0.1 eV, is highest (2.24) at −1.40 eV. It stays above half of that from −2.98 to −1.18 eV, which reaches beyond those 1.5 eV. Within 1.5 eV of the Fermi level it is lowest (0.35) at +1.05 eV.", "The remaining notes are on the crystal's structure and ground state.", "The crystal lies 41 meV per atom above another structure of this formula, one built by analogy with a form of WNi₂Ir, in space group Pnma."]}, "run_times": {"this_property": ["Our DFT code, r²SCAN single point with density of states (8 atoms, 448 k-points, 3,120-point k-mesh for the density of states): 42 s on 16 vCPUs (Intel Xeon)."]}}